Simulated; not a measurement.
{"formula": "NaUF6", "space_group": "Fm-3m", "property": "refractive index and optical absorption", "method": {"name": "r²SCAN+U by independent particles, moved to HSE06's gap, without excitons, local fields, phonons or spin–orbit coupling", "program": "dft", "known_error": "We have no test on magnets, and in our tests on 54 other crystals with direct gaps over 1.2 eV, it missed the refractive index measured below the gap by 3% on average."}, "notes": ["In a magnet one shift for all transitions is crude, and those within an ion's own shell, which colour many such crystals, are missing. With uranium, spin–orbit coupling could lower the edge by anything from almost nothing to about 1.2 eV, and no value from this spectrum is corrected for that. If p, d or f levels of uranium form a band edge, spin–orbit coupling mixes them, which can brighten a weak or forbidden transition, though not one that parity forbids. r²SCAN+U misplaces the f levels of uranium, so the transitions from or to them are unreliable.", "Spin–orbit coupling, which is left out, splits a partly filled f shell, and may change the gap and this spectrum markedly.", "The onsets share the error of HSE06's gap. We have no test on such magnets, and in our tests on four magnetic dioxides of actinides HSE06 missed the measured gap by 0.3 eV on average.", "The remaining notes are on the crystal's structure and ground state.", "The ground state's moments on uranium are the spins alone, without the orbital moments that spin–orbit coupling brings. The real moments on uranium, and their order, may be quite different, or they may vanish.", "In our tests on UO₂, CeO₂ and CeF₃, the gap in r²SCAN+U was about 1 to 3 eV too narrow (against the measured gaps in Chen and Kaltsoyannis, J. Phys. Chem. C 126, 11426, 2022; Lukens et al., Chemical Science, 2023; and Itoh et al., Journal of Luminescence, 2009).", "With spin–orbit coupling a gap in r²SCAN+U is usually too narrow, so it needn't be nearer the real one than the gap without.", "r²SCAN+U can choose the wrong magnetic order, or give one to a crystal that really has none."], "caution": "The crystal's structure or ground state is in some doubt; see the notes after the results.", "values": {"refractive_index_at_long_wavelengths": 1.41, "electronic_permittivity": 1.98, "refractive_index_at_589_nm": 1.42, "abbe_number": 52, "onset_of_direct_absorption_at_1_per_μm_eV": 6.74, "onset_above_band_gap_eV": 2.38, "onset_of_direct_absorption_at_10_per_μm_eV": 6.98, "direct_absorption_at_589_nm_per_μm": 0, "efficiency_of_an_ideal_solar_cell_0.5_μm_thick_by_direct_absorption_percent": 0.0}, "structure": {"cell": {"a": 8.715}, "sites": [["Na", "4a", 0, 0, 0], ["U", "4b", 0.5, 0.5, 0.5], ["F", "24e", 0.2614, 0, 0]], "relaxed_in": "r²SCAN+U (U = 1 eV on uranium)", "starting_structure": "a calculated one from the Materials Project"}, "ground_state": {"method": "r²SCAN+U", "program": "dft", "energy_above_hull_meV_per_atom": 0, "magnetic_order": "ferromagnetic", "kind_of_order_is_decided_in_this_method": false}, "notes_on_the_results": {"notes": ["Every transition is moved up by 1.32 eV, which makes the least direct gap 4.36 eV, as in HSE06. That is also its band gap, to within 0.02 eV.", "The transition across r²SCAN+U's least direct gap, at X, is forbidden or nearly so: its Kane energy 2|p|²/m is under 0.01 eV. No transition at that point up to 3.0 eV higher has a mean Kane energy of 1 eV.", "Direct absorption that is under 1 per μm, but can still matter in a thick piece, begins at the least direct gap of 4.36 eV.", "Up to 11 eV, the mean ε₂, smoothed by 0.1 eV, has peaks of 2.4 at 7.2 eV, 2.3 at 8.5 eV, 2.8 at 9.5 eV and 1.5 at 10.2 eV.", "The remaining notes are on the crystal's structure and ground state.", "The magnetic order is undecided, since the lowest states are too close to rank with confidence."]}, "run_times": {"this_property": ["HSE06 single point with band energies, 2 runs (8 atoms, 3×3×3 k-mesh, bands at 5 k-points, spin-polarised): 19 to 26 s each on 16 vCPUs.", "PBEsol+U single point, 2 runs (8 atoms, 16 k-points, spin-polarised): 2 to 6 s each on 4 vCPUs.", "PBEsol+U search for the lowest filling of the orbitals (8 atoms, 16 k-points, spin-polarised, light settings): 23 s on 4 vCPUs (Intel Xeon 6975P-C).", "r²SCAN+U single point with independent-particle optics, 2 runs (8 atoms, 6×6×6 k-mesh, spin-polarised): 24 s (1 k-point for the optics, 28 empty bands) and 2.4 min (45 empty bands, k·p interpolation between the k-points) on 4 vCPUs (Intel Xeon).", "Together these used 25 vCPU-minutes."]}}